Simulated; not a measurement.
{"series": "Crystals in I4/mmm with 2 Pd, 2 Si and 1 X in the primitive cell: Hall coefficients", "what_changes": "the element X, and at times its site or the structure's type", "about": "These values are gathered from the members' own records, and the series may have further members that aren't given here. A pair of members is compared in the methods that have both. The methods disagree on it if two put it in opposite orders, each by more than any stated margin, and it's otherwise too close to tell if one is within that margin. Signs are counted likewise. A percentage is null where the mean size is within the margin. Agreement between methods doesn't show that they're right.", "quantities": [{"quantity": "the mean weak-field Hall coefficient at 295 K, for equal mean free paths, in 1e-10 m³/C", "methods_and_checks": ["Plane-wave PAW DFT, on perfect crystals at zero pressure, some of which may really be disordered, or stable only at another pressure or temperature. The main method is r²SCAN. Every method takes the main one's 0 K lattice. The transport is semiclassical, and the scattering isn't calculated: all states are assumed to have equal paths. The mean is a third of the Hall tensor's trace, and is negative for electrons. Our Hall coefficients missed their lab check, which was fixed beforehand for equal paths. In 15 nonmagnetic compounds at room temperature, two of them silicides and none an aluminide, the main method's differed from the measured ones by a median 59%, with one sign wrong, and 5 of 14 elements' signs were wrong too. For equal times the compounds' differed by 57%, with no sign wrong. With the phonons' own scattering they differed by 39%, with no sign wrong, in the 14 that gave a value. Most of the measurements are of films or were read off figures, and three doubtful ones were left out. Other studies of three of our worst misses, which we looked for only afterwards, differ from those used by up to tenfold and lie nearer to ours, so these figures may overstate our errors up to twofold."], "members": [{"member": "CaPd2Si2 (I4/mmm)", "note": "For a field along at least one axis, the Hall coefficient's sign depends on the scattering. In r²SCAN its bands' parts of the mean Hall coefficient for equal paths nearly cancel, so unequal scattering could change even its sign.", "r²SCAN": 0.474, "PBEsol": 0.423, "LAK": 0.497, "HSE06": 0.449, "r²SCAN with spin–orbit coupling": 0.463}, {"member": "SrPd2Si2 (I4/mmm)", "note": "In HSE06 the program warned of a possible lower state, with a gap or unpaired spins, though true metals can get that warning too. None was searched for. For a field along at least one axis, the Hall coefficient's sign depends on the scattering. In r²SCAN its bands' parts of the mean Hall coefficient for equal paths nearly cancel, so unequal scattering could change even its sign.", "r²SCAN": 0.383, "PBEsol": 0.36, "LAK": 0.38, "HSE06": 0.372, "r²SCAN with spin–orbit coupling": 0.372}, {"member": "YPd2Si2 (I4/mmm)", "note": "In r²SCAN its bands' parts of the mean Hall coefficient for equal paths nearly cancel, so unequal scattering could change even its sign.", "r²SCAN": 0.523, "PBEsol": 0.594, "LAK": 0.51, "HSE06": 0.545, "r²SCAN with spin–orbit coupling": 0.52}, {"member": "LaPd2Si2 (I4/mmm)", "note": "In r²SCAN its bands' parts of the mean Hall coefficient for equal paths nearly cancel, so unequal scattering could change even its sign.", "r²SCAN": 0.584, "PBEsol": 0.67, "LAK": 0.541, "HSE06": 0.6, "r²SCAN with spin–orbit coupling": 0.585}, {"member": "LuPd2Si2 (I4/mmm)", "note": "In r²SCAN its bands' parts of the mean Hall coefficient for equal paths nearly cancel, so unequal scattering could change even its sign.", "r²SCAN": 0.597, "PBEsol": 0.681, "LAK": 0.593, "HSE06": 0.588, "r²SCAN with spin–orbit coupling": 0.602}], "agreement": {"margin": 0.05, "all methods": {"on_each_member's_sign": {"agree": 5, "disagree": 0}, "on_each_pair's_order": {"agree": 5, "disagree": 0, "too_close_to_tell": 5}}, "PBEsol against r²SCAN": {"on_each_member's_sign": {"agree": 5, "disagree": 0}, "on_each_pair's_order": {"agree": 8, "disagree": 0, "too_close_to_tell": 2}, "mean_difference": 0.0334, "mean_absolute_difference_as_percent_of_the_mean_size": 12.3, "mean_absolute_difference_in_changes_between_members_as_percent_of_their_mean_size": 70.8}, "LAK against r²SCAN": {"on_each_member's_sign": {"agree": 5, "disagree": 0}, "on_each_pair's_order": {"agree": 6, "disagree": 0, "too_close_to_tell": 4}, "mean_difference": -0.008, "mean_absolute_difference_as_percent_of_the_mean_size": 3.4, "mean_absolute_difference_in_changes_between_members_as_percent_of_their_mean_size": 26.4}, "HSE06 against r²SCAN": {"on_each_member's_sign": {"agree": 5, "disagree": 0}, "on_each_pair's_order": {"agree": 7, "disagree": 0, "too_close_to_tell": 3}, "mean_difference": -0.0014, "mean_absolute_difference_as_percent_of_the_mean_size": 3.2, "mean_absolute_difference_in_changes_between_members_as_percent_of_their_mean_size": 22.5}, "r²SCAN with spin–orbit coupling against r²SCAN": {"on_each_member's_sign": {"agree": 5, "disagree": 0}, "on_each_pair's_order": {"agree": 8, "disagree": 0, "too_close_to_tell": 2}, "mean_difference": -0.0038, "mean_absolute_difference_as_percent_of_the_mean_size": 1.2, "mean_absolute_difference_in_changes_between_members_as_percent_of_their_mean_size": 8.2}}}, {"quantity": "the mean weak-field Hall coefficient at 295 K, for equal relaxation times, in 1e-10 m³/C", "methods_and_checks": ["Plane-wave PAW DFT, on perfect crystals at zero pressure, some of which may really be disordered, or stable only at another pressure or temperature. The main method is r²SCAN. Every method takes the main one's 0 K lattice. The transport is semiclassical, and the scattering isn't calculated: all states are assumed to have equal times. The mean is a third of the Hall tensor's trace, and is negative for electrons. Our Hall coefficients missed their lab check, which was fixed beforehand for equal paths. In 15 nonmagnetic compounds at room temperature, two of them silicides and none an aluminide, the main method's differed from the measured ones by a median 59%, with one sign wrong, and 5 of 14 elements' signs were wrong too. For equal times the compounds' differed by 57%, with no sign wrong. With the phonons' own scattering they differed by 39%, with no sign wrong, in the 14 that gave a value. Most of the measurements are of films or were read off figures, and three doubtful ones were left out. Other studies of three of our worst misses, which we looked for only afterwards, differ from those used by up to tenfold and lie nearer to ours, so these figures may overstate our errors up to twofold."], "members": [{"member": "CaPd2Si2 (I4/mmm)", "note": "For a field along at least one axis, the Hall coefficient's sign depends on the scattering. In r²SCAN its bands' parts of the mean Hall coefficient for equal paths nearly cancel, so unequal scattering could change even its sign.", "r²SCAN": 0.649, "PBEsol": 0.696, "LAK": 0.64, "HSE06": 0.625, "r²SCAN with spin–orbit coupling": 0.659}, {"member": "SrPd2Si2 (I4/mmm)", "note": "In HSE06 the program warned of a possible lower state, with a gap or unpaired spins, though true metals can get that warning too. None was searched for. For a field along at least one axis, the Hall coefficient's sign depends on the scattering. In r²SCAN its bands' parts of the mean Hall coefficient for equal paths nearly cancel, so unequal scattering could change even its sign.", "r²SCAN": 0.578, "PBEsol": 0.583, "LAK": 0.539, "HSE06": 0.54, "r²SCAN with spin–orbit coupling": 0.567}, {"member": "YPd2Si2 (I4/mmm)", "note": "In r²SCAN its bands' parts of the mean Hall coefficient for equal paths nearly cancel, so unequal scattering could change even its sign.", "r²SCAN": 0.27, "PBEsol": 0.384, "LAK": 0.218, "HSE06": 0.153, "r²SCAN with spin–orbit coupling": 0.316}, {"member": "LaPd2Si2 (I4/mmm)", "note": "In r²SCAN its bands' parts of the mean Hall coefficient for equal paths nearly cancel, so unequal scattering could change even its sign.", "r²SCAN": 0.213, "PBEsol": 0.236, "LAK": 0.186, "HSE06": 0.253, "r²SCAN with spin–orbit coupling": 0.313}, {"member": "LuPd2Si2 (I4/mmm)", "note": "In r²SCAN its bands' parts of the mean Hall coefficient for equal paths nearly cancel, so unequal scattering could change even its sign.", "r²SCAN": 0.236, "PBEsol": 0.389, "LAK": 0.201, "HSE06": 0.126, "r²SCAN with spin–orbit coupling": 0.329}], "agreement": {"margin": 0.05, "all methods": {"on_each_member's_sign": {"agree": 5, "disagree": 0}, "on_each_pair's_order": {"agree": 7, "disagree": 2, "too_close_to_tell": 1}}, "PBEsol against r²SCAN": {"on_each_member's_sign": {"agree": 5, "disagree": 0}, "on_each_pair's_order": {"agree": 8, "disagree": 0, "too_close_to_tell": 2}, "mean_difference": 0.0684, "mean_absolute_difference_as_percent_of_the_mean_size": 17.6, "mean_absolute_difference_in_changes_between_members_as_percent_of_their_mean_size": 31.9}, "LAK against r²SCAN": {"on_each_member's_sign": {"agree": 5, "disagree": 0}, "on_each_pair's_order": {"agree": 7, "disagree": 0, "too_close_to_tell": 3}, "mean_difference": -0.0324, "mean_absolute_difference_as_percent_of_the_mean_size": 8.3, "mean_absolute_difference_in_changes_between_members_as_percent_of_their_mean_size": 8.1}, "HSE06 against r²SCAN": {"on_each_member's_sign": {"agree": 5, "disagree": 0}, "on_each_pair's_order": {"agree": 7, "disagree": 1, "too_close_to_tell": 2}, "mean_difference": -0.0498, "mean_absolute_difference_as_percent_of_the_mean_size": 16.9, "mean_absolute_difference_in_changes_between_members_as_percent_of_their_mean_size": 32.9}, "r²SCAN with spin–orbit coupling against r²SCAN": {"on_each_member's_sign": {"agree": 5, "disagree": 0}, "on_each_pair's_order": {"agree": 7, "disagree": 0, "too_close_to_tell": 3}, "mean_difference": 0.0476, "mean_absolute_difference_as_percent_of_the_mean_size": 13.4, "mean_absolute_difference_in_changes_between_members_as_percent_of_their_mean_size": 25.1}}}, {"quantity": "the transverse magnetoresistance at 295 K, in 10 T and for a path of 10 nm, in %", "methods_and_checks": ["Plane-wave PAW DFT, on perfect crystals at zero pressure, some of which may really be disordered, or stable only at another pressure or temperature. The main method is r²SCAN. Every method takes the main one's 0 K lattice. The transport is semiclassical, and the scattering isn't calculated: all states are assumed to have equal paths. It's a mean over three axes at right angles, and has no lab check."], "members": [{"member": "CaPd2Si2 (I4/mmm)", "r²SCAN": 1.2, "PBEsol": 1.3, "LAK": 1.2, "HSE06": 1.2, "r²SCAN with spin–orbit coupling": 1.1}, {"member": "SrPd2Si2 (I4/mmm)", "note": "In HSE06 the program warned of a possible lower state, with a gap or unpaired spins, though true metals can get that warning too. None was searched for.", "r²SCAN": 1.3, "PBEsol": 1.3, "LAK": 1.2, "HSE06": 1.3, "r²SCAN with spin–orbit coupling": 1.2}, {"member": "YPd2Si2 (I4/mmm)", "r²SCAN": 0.76, "PBEsol": 0.75, "LAK": 0.73, "HSE06": 0.69, "r²SCAN with spin–orbit coupling": 0.67}, {"member": "LaPd2Si2 (I4/mmm)", "r²SCAN": 0.79, "PBEsol": 0.78, "LAK": 0.75, "HSE06": 0.73, "r²SCAN with spin–orbit coupling": 0.69}, {"member": "LuPd2Si2 (I4/mmm)", "r²SCAN": 0.77, "PBEsol": 0.77, "LAK": 0.73, "HSE06": 0.69, "r²SCAN with spin–orbit coupling": 0.68}], "agreement": {"margin": 0.01, "all methods": {"on_each_member's_sign": {"agree": 5, "disagree": 0}, "on_each_pair's_order": {"agree": 7, "disagree": 0, "too_close_to_tell": 3}}, "PBEsol against r²SCAN": {"on_each_member's_sign": {"agree": 5, "disagree": 0}, "on_each_pair's_order": {"agree": 7, "disagree": 0, "too_close_to_tell": 3}, "mean_difference": 0.016, "mean_absolute_difference_as_percent_of_the_mean_size": 2.5, "mean_absolute_difference_in_changes_between_members_as_percent_of_their_mean_size": 15.2}, "LAK against r²SCAN": {"on_each_member's_sign": {"agree": 5, "disagree": 0}, "on_each_pair's_order": {"agree": 8, "disagree": 0, "too_close_to_tell": 2}, "mean_difference": -0.042, "mean_absolute_difference_as_percent_of_the_mean_size": 4.4, "mean_absolute_difference_in_changes_between_members_as_percent_of_their_mean_size": 13.9}, "HSE06 against r²SCAN": {"on_each_member's_sign": {"agree": 5, "disagree": 0}, "on_each_pair's_order": {"agree": 9, "disagree": 0, "too_close_to_tell": 1}, "mean_difference": -0.042, "mean_absolute_difference_as_percent_of_the_mean_size": 4.4, "mean_absolute_difference_in_changes_between_members_as_percent_of_their_mean_size": 15.2}, "r²SCAN with spin–orbit coupling against r²SCAN": {"on_each_member's_sign": {"agree": 5, "disagree": 0}, "on_each_pair's_order": {"agree": 8, "disagree": 0, "too_close_to_tell": 2}, "mean_difference": -0.096, "mean_absolute_difference_as_percent_of_the_mean_size": 10.0, "mean_absolute_difference_in_changes_between_members_as_percent_of_their_mean_size": 2.0}}}]}